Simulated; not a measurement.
{"formula": "RbTiTe2", "space_group": "C2/c", "property": "effective masses", "method": {"name": "r²SCAN+rVV10 without spin–orbit coupling or phonons, as the bare bands' conductivity masses, averaged over each edge's carriers at 300 K", "program": "The DFT code and BoltzTraP2 26.3.1", "known_error": "We have no test on magnets or on bands as narrow as its holes', whose masses depend strongly on the functional, and whose real carriers often hop as small polarons."}, "notes": ["A carrier's mass is the harmonic mean over directions.", "The distance to the next band is the least at one k-point, among the states within 0.1 eV of the edge.", "The moments are held in their order, which a real crystal may have lost at 300 K. Another order, even of nearly the same energy, can halve or double a heavy mass.", "Values are capped at 50 mₑ. A heavier mass is only rough, and the interpolation's noise can make it far too light.", "The remaining notes are on the crystal's structure and ground state.", "Without a U, the gap in r²SCAN+rVV10 of a compound with moments on an open d shell can be several times too narrow.", "r²SCAN+rVV10 can choose the wrong magnetic order, or give one to a crystal that really has none."], "caution": "Some of these results are doubtful; see the notes after them.", "values": {"electron_mass_mₑ": 1.6, "electron_masses_by_direction_mₑ": {"along c": 0.55, "along b": "over 50", "normal to the bc plane": "over 50"}, "electron_density_of_states_mass_mₑ": 5.3, "effective_density_of_conduction_states_at_300_K_per_cm3": 3.1e+20, "distance_to_the_next_conduction_band_of_its_spin_eV": 0.19, "hole_mass_mₑ": 6.7, "hole_masses_by_direction_mₑ": {"along c": 2.3, "along b": "over 50", "normal to the bc plane": "over 50"}, "hole_density_of_states_mass_mₑ": 13, "effective_density_of_valence_states_at_300_K_per_cm3": 1.1e+21, "distance_to_the_next_valence_band_of_its_spin_eV": 0.01}, "structure": {"cell": {"a": 8.01, "b": 13.048, "c": 6.389, "beta": 114.44}, "sites": [["Rb", "4e", 0, 0.1415, 0.25], ["Ti", "4e", 0, 0.5031, 0.25], ["Te", "8f", 0.2094, 0.3856, 0.1148]], "relaxed_in": "r²SCAN+rVV10", "starting_structure": "a calculated one from the Alexandria database"}, "ground_state": {"method": "r²SCAN+rVV10", "program": "dft", "energy_above_hull_meV_per_atom": 24, "magnetic_order": "antiferromagnetic", "kind_of_order_is_decided_in_this_method": false}, "notes_on_the_results": {"notes": ["Electrons: 0.55 mₑ along c, 260 along b and 530 normal to the bc plane, with a harmonic mean of 1.64. Their density-of-states mass, with all bands and valleys, is 5.33 mₑ. At the edge's own wavevector, the next band of its spin lies 0.32 eV higher. Among the states within 0.1 eV of the edge, that vertical distance falls to about 0.19 eV.", "Holes: 2.28 mₑ along c, 140 along b and 290 normal to the bc plane, with a harmonic mean of 6.69. Their density-of-states mass, with all bands and valleys, is 12.5 mₑ. At the edge's own wavevector, the next band of its spin lies 0.18 eV lower. Among the states within 0.1 eV of the edge, that vertical distance falls to about 0.01 eV.", "The gap of these bands, 0.91 eV, is well under HSE06's, 1.91, but HSE06 can overstate the gaps of such compounds, so either may be the nearer.", "The magnetic cell is twice as large as the crystal's primitive cell. That folds the bands, so the next band can be the same one, brought from another wavevector.", "The remaining notes are on the crystal's structure and ground state.", "The magnetic order is undecided, since the lowest states are too close to rank with confidence."]}, "run_times": {"this_property": ["r²SCAN+rVV10 single point with band energies, 6 runs (16 atoms, 80 k-points, spin-polarised): from 24 s (bands at 2 k-points) to 1.8 min (bands at 320 k-points) on 16 vCPUs (AMD EPYC), summing to 7.3 min.", "BoltzTraP2, band interpolation and Boltzmann transport (16 atoms, 12 bands, 571 irreducible k-points): 7 s on 4 vCPUs (AMD EPYC).", "Together these used 2.0 vCPU-hours."]}}